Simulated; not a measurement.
{"material": "amorphous SiO₂/largely crystalline HfO₂ with an oxide layer of 75% V and 25% Nb", "family": "dipole layers between amorphous silica and largely crystalline hafnia", "design": {"dopant": "V", "codopant": "Nb", "share": 25}, "added_cations_1e14_per_cm2": {"Nb": 1.81, "V": 5.44}, "method": "Learned potentials made this structure. NEP89 quenched the two films, and PET-MAD relaxed them, and then, with every mass set to 25 u, melted the middle of the stack at 5000 K, held it at 3200 K for 4.5 ps, cooled it to 1400 K in 9 ps and then to 100 K, and relaxed it. r²SCAN at 500 eV (PAW, Γ point, dipole correction) then relaxed it for up to 12 steps, towards 0.12 eV/Å. Atoms tagged 0 stayed where the potentials put them, and those tagged 2 moved as one body. The undoped stacks' and crystalline oxides' values were calculated beforehand in the DFT code, with the same PAW files. A threshold shift is the vacuum step of a blank, which is the same stack with a layer of HfO₂, less this stack's.", "check_against_measurements": "This method missed its check: for six elements, differences between mean shifts were 0.32 V off, where 0.25 was allowed and predicting no change gives 0.44. That supports a large change's direction, and not its size. The other quantities are unchecked. No measured shift was compared for Nb. No measured shift was compared for V.", "limits": "There is no silicon channel, gate metal or fixed charge, and the layer was put at the interface by hand. The potentials have no explicit long-range electrostatics. PET-MAD's energies favour large dipoles more than r²SCAN's do, so it probably exaggerates differences between layers. The slab's free faces can set its gap. The melt's height is fixed by an assumed volume for each oxide, which the added thickness mostly repeats.", "note": "This is one small glass. Its step scatters from glass to glass by 0.6 to 1.2 V, depending on the layer, so only the mean of many is a prediction. A state's shares are as the DFT code divides it among the atoms, and another division would give other shares.", "zero_of_the_shifts": "The blank only adds HfO₂ to HfO₂, which should shift nothing, yet its vacuum step lies 0.26 ± 0.05 V from that of the stack with no layer, for an unknown cause. So the zero of these shifts is unsure by about that much, and those from the blank were mostly more negative than the measured ones.", "threshold_shift_of_all_cells_V": {"mean": -0.271, "standard_error": 0.072, "cells": 125, "mean_from_the_stack_with_no_layer": -0.012}, "r2SCAN": {"vacuum_step_hafnia_less_silica_eV": -0.394, "slab_gap_eV": 1.441, "highest_filled_state_shares": {"Si": 0.0, "O": 0.96, "Hf": 0.04, "V": 0.0, "Nb": 0.0}, "lowest_empty_state_shares": {"Si": 0.0, "O": 0.25, "Hf": 0.01, "V": 0.73, "Nb": 0.0}, "threshold_shift_V": -1.627, "largest_force_left_eV_per_angstrom": 0.093, "dopants": {"Nb": {"effective_coordination_number": 5.15, "oxygen_bond_angstrom": 1.944, "share_of_its_oxygens_on_Si": 0.09, "share_of_its_oxygens_on_Hf": 0.82}, "V": {"effective_coordination_number": 3.8, "oxygen_bond_angstrom": 1.714, "share_of_its_oxygens_on_Si": 0.19, "share_of_its_oxygens_on_Hf": 0.52}}, "Si_O_Si_bridges": 45, "oxygens_on_one_Si": 6, "O_O_bonds": 0}, "structure_from_the_learned_potentials": {"cell_angstrom": [10.5, 10.5, 30.0], "elements": "Si O O Si O O Si O O O O O O O O O O O Si Si O Si O O O O Si Si O O Si O O Si Si O Si O Si Si O O O O Si Si O O O O O O O Si Si O O O Si Si Si O O Si O O O Si O O O Si O Hf Hf O Hf O O O Hf O O Hf O O O O O O Hf Hf Hf O O O O Hf O Hf Hf O O Hf Hf O O Hf O Hf Hf O Hf O Hf O Hf O O O O O Hf O O Hf O O O Hf O O O O O O O O O O O Hf O Hf O O V O O O V Nb V O O O O O O O V O O O O V Nb O O O O V", "tags": "1101100101110010011011110110010001000101000001111001001000110110100010101112221221122122211212112222111212211222211211112211221211212112212211121111111111111111111111111111", "positions_angstrom": [[4.07, 9.88, 11.544], [3.464, 6.922, 9.663], [6.627, 9.704, 5.458], [9.329, 1.873, 11.686], [7.269, 6.059, 12.58], [6.718, 4.893, 7.652], [4.509, 2.993, 8.365], [5.887, 2.913, 9.201], [7.6, 8.615, 7.75], [8.025, 3.2, 17.818], [5.184, 5.886, 11.229], [6.873, 9.672, 10.351], [5.556, 5.339, 5.315], [1.045, 4.351, 5.976], [4.049, 9.851, 9.933], [8.348, 3.036, 8.315], [1.243, 9.675, 5.589], [7.439, 4.688, 10.268], [1.122, 6.117, 11.235], [0.204, 8.68, 6.365], [4.188, 8.298, 11.913], [6.922, 10.458, 11.79], [2.7, 0.073, 12.093], [0.778, 7.332, 10.217], [4.457, 6.346, 7.434], [7.881, 1.23, 11.483], [3.904, 6.859, 11.218], [7.862, 9.688, 6.535], [9.864, 2.401, 6.278], [0.989, 4.687, 10.483], [4.021, 10.445, 8.475], [7.293, 3.114, 5.867], [2.915, 6.08, 5.342], [0.796, 3.173, 9.925], [3.371, 5.82, 8.497], [4.822, 3.277, 6.786], [7.117, 3.914, 8.896], [0.041, 0.872, 12.149], [1.555, 5.878, 6.231], [6.8, 5.979, 11.025], [3.652, 4.265, 8.914], [3.831, 10.454, 5.354], [1.917, 5.953, 7.812], [3.85, 1.557, 8.564], [6.113, 4.17, 6.313], [1.409, 0.624, 11.272], [7.149, 7.176, 9.996], [8.892, 9.242, 15.407], [5.339, 0.23, 12.081], [1.891, 1.73, 6.207], [5.171, 9.845, 7.493], [1.795, 2.068, 10.606], [8.015, 0.734, 7.023], [0.844, 2.901, 6.712], [7.479, 9.693, 14.811], [9.223, 9.119, 5.857], [2.683, 10.059, 7.639], [0.941, 3.118, 8.325], [0.247, 8.73, 9.569], [7.675, 8.592, 9.425], [2.395, 0.167, 6.152], [2.601, 6.203, 11.914], [7.511, 9.818, 13.172], [8.362, 2.306, 6.844], [1.051, 9.981, 10.19], [4.749, 7.971, 5.435], [0.517, 7.113, 5.974], [4.431, 6.442, 5.82], [9.188, 8.826, 9.939], [0.293, 8.938, 7.972], [9.823, 2.666, 10.383], [5.069, 9.499, 5.894], [0.338, 9.225, 18.734], [9.2, 10.475, 19.241], [7.511, 6.794, 18.851], [3.709, 9.135, 22.866], [4.826, 7.387, 23.155], [6.191, 0.384, 24.627], [8.788, 5.232, 19.431], [3.707, 5.64, 22.866], [4.824, 0.386, 23.152], [6.098, 1.25, 18.237], [0.134, 0.234, 20.894], [7.49, 9.129, 24.255], [3.709, 2.138, 22.864], [5.683, 5.577, 19.029], [8.959, 5.633, 22.866], [6.235, 2.13, 22.668], [8.634, 0.38, 24.677], [10.382, 3.944, 21.05], [5.219, 4.853, 17.015], [2.241, 9.134, 24.259], [2.133, 6.241, 17.179], [3.385, 3.887, 24.678], [3.188, 1.205, 17.234], [7.627, 10.28, 20.264], [8.634, 3.878, 24.676], [4.824, 3.888, 23.152], [8.639, 7.381, 24.683], [7.486, 2.129, 24.253], [2.332, 9.913, 17.687], [0.654, 10.38, 16.254], [3.051, 4.408, 16.829], [2.238, 2.136, 24.254], [10.074, 8.36, 16.78], [0.942, 3.886, 24.628], [8.961, 9.129, 22.866], [1.23, 9.007, 20.576], [0.187, 7.321, 20.837], [10.078, 7.381, 23.158], [10.074, 3.881, 23.153], [0.99, 9.124, 22.675], [7.489, 5.63, 24.255], [4.968, 0.353, 20.966], [6.083, 9.087, 20.565], [3.39, 7.388, 24.685], [0.838, 2.256, 20.43], [5.344, 5.314, 14.932], [10.003, 6.888, 15.277], [0.269, 4.302, 14.622], [6.237, 9.127, 22.671], [6.197, 7.381, 24.629], [4.986, 2.177, 20.118], [4.51, 3.893, 21.08], [6.192, 3.884, 24.627], [2.238, 5.636, 24.258], [4.125, 6.695, 17.009], [0.985, 2.13, 22.67], [5.98, 8.479, 18.545], [0.393, 5.564, 19.828], [6.236, 5.631, 22.67], [2.488, 6.03, 19.352], [0.987, 5.63, 22.673], [0.245, 6.316, 17.917], [0.819, 1.199, 18.437], [3.385, 0.387, 24.677], [8.958, 2.128, 22.863], [1.156, 3.749, 18.948], [0.947, 7.38, 24.634], [0.943, 0.386, 24.628], [1.699, 8.168, 16.791], [4.242, 5.73, 20.336], [4.66, 7.502, 21.045], [10.075, 0.38, 23.153], [9.139, 3.029, 12.824], [2.83, 9.365, 19.527], [6.574, 4.913, 13.83], [8.61, 8.348, 18.115], [6.09, 3.04, 16.313], [6.163, 3.581, 13.091], [9.272, 3.465, 14.464], [5.42, 8.109, 16.796], [0.529, 6.023, 14.301], [6.665, 6.404, 16.957], [8.033, 4.537, 14.892], [7.361, 7.551, 20.601], [9.316, 2.037, 19.786], [4.467, 3.348, 18.443], [0.182, 6.249, 12.569], [1.099, 2.609, 16.427], [6.978, 1.738, 16.928], [2.011, 6.226, 14.98], [6.891, 3.132, 20.167], [8.832, 0.843, 17.468], [6.316, 8.615, 15.201], [0.029, 1.37, 16.782], [2.631, 2.803, 17.93], [6.956, 0.578, 15.575], [9.297, 2.12, 15.438], [2.838, 2.05, 19.89], [4.056, 9.323, 16.791], [8.33, 3.457, 19.439]]}, "structure_after_r2SCAN": {"cell_angstrom": [10.5, 10.5, 30.0], "elements": "Si O O Si O O Si O O O O O O O O O O O Si Si O Si O O O O Si Si O O Si O O Si Si O Si O Si Si O O O O Si Si O O O O O O O Si Si O O O Si Si Si O O Si O O O Si O O O Si O Hf Hf O Hf O O O Hf O O Hf O O O O O O Hf Hf Hf O O O O Hf O Hf Hf O O Hf Hf O O Hf O Hf Hf O Hf O Hf O Hf O O O O O Hf O O Hf O O O Hf O O O O O O O O O O O Hf O Hf O O V O O O V Nb V O O O O O O O V O O O O V Nb O O O O V", "tags": "1101100101110010011011110110010001000101000001111001001000110110100010101112221221122122211212112222111212211222211211112211221211212112212211121111111111111111111111111111", "positions_angstrom": [[4.066, 9.85, 11.546], [3.486, 6.917, 9.66], [6.627, 9.704, 5.458], [9.319, 1.826, 11.65], [7.302, 6.076, 12.544], [6.718, 4.893, 7.652], [4.509, 2.993, 8.365], [5.887, 2.917, 9.198], [7.6, 8.615, 7.75], [8.191, 3.15, 17.716], [5.18, 5.853, 11.245], [6.874, 9.651, 10.32], [5.556, 5.339, 5.315], [1.045, 4.351, 5.976], [4.044, 9.848, 9.933], [8.348, 3.036, 8.315], [1.243, 9.675, 5.589], [7.45, 4.684, 10.263], [1.11, 6.065, 11.198], [0.204, 8.68, 6.365], [4.169, 8.266, 11.91], [6.929, 10.424, 11.76], [2.691, 0.032, 12.099], [0.786, 7.263, 10.158], [4.457, 6.346, 7.434], [7.862, 1.212, 11.439], [3.899, 6.826, 11.219], [7.862, 9.688, 6.535], [9.864, 2.401, 6.278], [0.985, 4.619, 10.484], [4.021, 10.445, 8.475], [7.293, 3.114, 5.867], [2.915, 6.08, 5.342], [0.796, 3.113, 9.919], [3.371, 5.82, 8.497], [4.822, 3.277, 6.786], [7.117, 3.914, 8.896], [0.024, 0.832, 12.143], [1.555, 5.878, 6.231], [6.792, 5.969, 11.01], [3.652, 4.265, 8.914], [3.831, 10.454, 5.354], [1.917, 5.953, 7.812], [3.85, 1.557, 8.564], [6.113, 4.17, 6.313], [1.396, 0.569, 11.278], [7.081, 7.152, 9.949], [9.004, 9.211, 15.309], [5.349, 0.175, 12.082], [1.891, 1.73, 6.207], [5.171, 9.845, 7.493], [1.791, 2.0, 10.588], [8.015, 0.734, 7.023], [0.844, 2.901, 6.712], [7.577, 9.636, 14.732], [9.223, 9.119, 5.857], [2.683, 10.059, 7.639], [0.941, 3.118, 8.325], [0.236, 8.673, 9.562], [7.662, 8.555, 9.412], [2.395, 0.167, 6.152], [2.588, 6.155, 11.879], [7.585, 9.782, 13.097], [8.362, 2.306, 6.844], [1.03, 9.91, 10.216], [4.749, 7.971, 5.435], [0.517, 7.113, 5.974], [4.431, 6.442, 5.82], [9.178, 8.726, 9.936], [0.293, 8.938, 7.972], [9.825, 2.579, 10.33], [5.069, 9.499, 5.894], [0.458, 9.193, 18.578], [9.292, 10.408, 19.138], [7.581, 6.731, 18.733], [3.797, 9.095, 22.703], [4.914, 7.346, 22.992], [6.279, 0.343, 24.464], [8.894, 5.207, 19.274], [3.795, 5.6, 22.704], [4.912, 0.345, 22.99], [6.249, 1.214, 18.152], [0.251, 0.174, 20.745], [7.578, 9.089, 24.093], [3.797, 2.097, 22.702], [5.748, 5.543, 18.908], [9.047, 5.592, 22.704], [6.323, 2.089, 22.506], [8.722, 0.339, 24.515], [10.404, 3.894, 20.875], [5.283, 4.793, 16.909], [2.329, 9.093, 24.097], [2.225, 6.185, 17.049], [3.473, 3.847, 24.516], [3.256, 1.166, 17.059], [7.738, 10.2, 20.165], [8.722, 3.838, 24.514], [4.912, 3.848, 22.99], [8.727, 7.341, 24.521], [7.574, 2.088, 24.09], [2.458, 9.838, 17.499], [0.778, 10.368, 16.116], [3.136, 4.358, 16.693], [2.326, 2.096, 24.092], [10.17, 8.301, 16.686], [1.03, 3.846, 24.466], [9.048, 9.089, 22.703], [1.358, 8.958, 20.414], [0.279, 7.298, 20.683], [10.166, 7.341, 22.995], [10.162, 3.84, 22.991], [1.077, 9.084, 22.513], [7.577, 5.59, 24.093], [5.058, 0.314, 20.806], [6.152, 9.047, 20.406], [3.478, 7.348, 24.523], [0.93, 2.209, 20.295], [5.351, 5.243, 14.824], [10.018, 6.804, 15.206], [0.306, 4.235, 14.543], [6.325, 9.087, 22.509], [6.285, 7.341, 24.466], [5.078, 2.147, 19.984], [4.604, 3.852, 20.925], [6.28, 3.844, 24.464], [2.326, 5.596, 24.096], [4.197, 6.648, 16.896], [1.073, 2.089, 22.508], [6.074, 8.457, 18.389], [0.482, 5.533, 19.702], [6.324, 5.591, 22.508], [2.572, 6.0, 19.23], [1.075, 5.59, 22.51], [0.342, 6.287, 17.796], [0.919, 1.172, 18.314], [3.472, 0.347, 24.514], [9.046, 2.088, 22.7], [1.267, 3.712, 18.833], [1.035, 7.34, 24.471], [1.031, 0.345, 24.465], [1.778, 8.104, 16.618], [4.318, 5.697, 20.22], [4.728, 7.478, 20.891], [10.162, 0.34, 22.991], [9.15, 3.015, 12.751], [2.95, 9.301, 19.338], [6.619, 4.89, 13.761], [8.718, 8.279, 18.027], [6.224, 3.005, 16.23], [6.241, 3.576, 12.974], [9.304, 3.412, 14.402], [5.519, 8.04, 16.658], [0.545, 5.962, 14.221], [6.736, 6.338, 16.822], [8.068, 4.489, 14.825], [7.406, 7.486, 20.466], [9.41, 1.955, 19.682], [4.552, 3.286, 18.303], [0.147, 6.203, 12.505], [1.134, 2.619, 16.323], [7.115, 1.697, 16.833], [2.044, 6.172, 14.851], [7.011, 3.117, 20.021], [8.939, 0.785, 17.369], [6.444, 8.516, 15.073], [0.13, 1.325, 16.686], [2.71, 2.744, 17.789], [7.033, 0.499, 15.506], [9.336, 2.045, 15.342], [2.937, 1.99, 19.748], [4.157, 9.265, 16.592], [8.475, 3.418, 19.342]]}, "run_times": ["melt and quench of 2 cells with the learned potential PET-MAD, 64 runs (172 atoms): 3,737 to 7,446 s each on 4 vCPUs (AMD EPYC, Intel Xeon).", "r²SCAN relaxation, 128 runs (172 atoms): 113 to 1,363 s each on 16 vCPUs (AMD EPYC, Intel Xeon).", "HSE06 single point, 4 runs (172 atoms): 660 to 1,230 s each on 16 vCPUs (AMD EPYC, Intel Xeon)."]}